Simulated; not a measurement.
{"formula": "HgBiSb", "space_group": "C2/m", "property": "Mössbauer parameters", "of": {"nucleus": "121Sb"}, "method": {"name": "r²SCAN+rVV10", "program": "dft", "known_error": "In our tests its isomer shifts missed 16 measured ones by 0.5 mm/s on average, and its quadrupole couplings missed 83 measured ones of various elements, three of them Sb's, by 10% in the median."}, "notes": ["The parameters are for atoms at rest. Velocities are for the γ ray of 37.13 keV. The coupling is eQVzz, for the ground level's tabulated quadrupole moment Q of −543 mb (Stone, IAEA, INDC(NDS)-0833, 2021).", "The isomer shift is against InSb, from the density at the nucleus by a straight line that is fitted to the measured shifts of 16 sites. In our tests that line put InSb itself at +0.47 mm/s, and not at zero. How well it ranks similar crystals hasn't been tested.", "Spin–orbit coupling is left out, which can move the gradients at and beside Hg, Bi and Sb. In our tests it moved some heavy elements' by next to nothing, and Bi's in Bi₂Se₃ by over half."], "caution": "Some of these results are doubtful; see the notes after them.", "values": {"sites": {"Sb": {"isomer_shift_mm_per_s": -1.8, "quadrupole_coupling_mm_per_s": -1.48, "Vzz_1e21_V_per_m2": 3.38, "asymmetry": 0.09, "Vzz_axis": "along its bonds to Bi and Hg"}}}, "structure": {"cell": {"a": 6.333, "b": 6.272, "c": 9.143, "beta": 91.08}, "sites": [["Hg", "4i", 0.2505, 0, 0.0137], ["Bi", "4i", 0.2221, 0, 0.6798], ["Sb", "4i", 0.2519, 0, 0.3338]], "relaxed_in": "r²SCAN+rVV10", "starting_structure": "a calculated one from the Alexandria database"}, "ground_state": {"method": "r²SCAN+rVV10", "program": "dft", "energy_above_hull_meV_per_atom": 61, "magnetic_order": "none"}, "notes_on_the_results": {"notes": ["At Sb, a coarser mesh of k-points changes the quadrupole coupling by 0.16 mm/s.", "By Löwdin's projections, Sb's valence shell holds 1.79 s and 3.49 p electrons, of which the p orbital along the axis of Vzz holds 1.21 electrons, and the two across it 1.14 each on average. These counts move charge from anions to cations, so they compare only between sites with like neighbours, and to about 0.03 electron. In our tests an imbalance of under 0.2 electron followed the gradient poorly. In a few test crystals an s electron was worth about −19 mm/s of shift, and a p electron +1.", "The remaining notes are on the crystal's structure and ground state.", "Spin–orbit coupling takes the ground state's density of states at the Fermi level from 0.22 to 0.29 per eV per atom."]}, "run_times": {"this_property": ["r²SCAN+rVV10 single point with electric field gradients, 2 runs (6 atoms): 12 s (980 k-points) and 20 s (2,268 k-points) on 16 vCPUs (AMD EPYC).", "r²SCAN+rVV10 single point (6 atoms, 512 k-points): 12 s on 16 vCPUs (AMD EPYC).", "Together these used 12 vCPU-minutes."]}}